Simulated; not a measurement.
{"formula": "K4Ba2GeSb4", "space_group": "Cc", "property": "electric field gradients and quadrupole couplings", "method": {"name": "r²SCAN+rVV10", "program": "dft", "known_error": "In our tests on 74 crystals, 83 quadrupole couplings of various elements lay typically 10% from the measured ones, and within 25% four times in five, though small ones can be far off."}, "notes": ["The gradients are for atoms at rest. Vzz is the tensor's principal value of largest size. A coupling is the size of eQVzz/h, for the isotope's tabulated quadrupole moment Q (Stone, IAEA, INDC(NDS)-0833, 2021). A site's number counts its element's sites in the structure's order.", "Spin–orbit coupling is left out, which can move the gradients at and beside Sb. In our tests it moved some heavy elements' by next to nothing, and Bi's in Bi₂Se₃ by over half.", "The remaining notes are on the crystal's structure and ground state.", "With spin–orbit coupling a gap in r²SCAN+rVV10 is usually too narrow, so it needn't be nearer the real one than the gap without."], "caution": "Some of these results are doubtful; see the notes after them.", "structure": {"cell": {"a": 11.025, "b": 18.944, "c": 8.288, "beta": 91.7}, "sites": [["K", "4a", 0, 0.0718, 0], ["K", "4a", 0.0698, 0.2396, 0.7155], ["K", "4a", 0.0837, 0.4259, 0.541], ["K", "4a", 0.2951, 0.3533, 0.0195], ["Ba", "4a", 0.0104, 0.2596, 0.2146], ["Ba", "4a", 0.2883, 0.0196, 0.7122], ["Ge", "4a", 0.2936, 0.1654, 0.3295], ["Sb", "4a", 0.0884, 0.0979, 0.4209], ["Sb", "4a", 0.2886, 0.2994, 0.4317], ["Sb", "4a", 0.292, 0.1618, 0.0016], ["Sb", "4a", 0.493, 0.0964, 0.4459]], "relaxed_in": "r²SCAN+rVV10", "starting_structure": "a guess, made by putting other elements into another crystal's structure, and relaxing or resizing it with learned potentials"}, "values": {"sites": {"K1": {"Vzz_1e21_V_per_m2": -1.89, "asymmetry": 0.8, "isotope": "39K", "quadrupole_coupling_size_MHz": 2.76, "highest_NQR_line_MHz": 1.52}, "K2": {"Vzz_1e21_V_per_m2": -1.21, "asymmetry": 0.38, "isotope": "39K", "quadrupole_coupling_size_MHz": 1.77, "highest_NQR_line_MHz": 0.905}, "K3": {"Vzz_1e21_V_per_m2": 1.58, "asymmetry": 0.8, "isotope": "39K", "quadrupole_coupling_size_MHz": 2.3, "highest_NQR_line_MHz": 1.27}, "K4": {"Vzz_1e21_V_per_m2": 1.47, "asymmetry": 0.79, "isotope": "39K", "quadrupole_coupling_size_MHz": 2.15, "highest_NQR_line_MHz": 1.18}, "Ba1": {"Vzz_1e21_V_per_m2": 8.3, "asymmetry": 0.67, "isotope": "137Ba", "quadrupole_coupling_size_MHz": 47.4, "highest_NQR_line_MHz": 25.4}, "Ba2": {"Vzz_1e21_V_per_m2": -5.1, "asymmetry": 0.95, "isotope": "137Ba", "quadrupole_coupling_size_MHz": 29.1, "highest_NQR_line_MHz": 16.6}, "Ge": {"Vzz_1e21_V_per_m2": -1.99, "asymmetry": 0.65, "isotope": "73Ge", "quadrupole_coupling_size_MHz": 9.42, "highest_NQR_line_MHz": 1.51}, "Sb1": {"Vzz_1e21_V_per_m2": 37.4, "asymmetry": 0.15, "Vzz_axis": "towards a neighbouring Ge", "isotope": "121Sb", "quadrupole_coupling_size_MHz": 491, "highest_NQR_line_MHz": 147}, "Sb2": {"Vzz_1e21_V_per_m2": 39.9, "asymmetry": 0.17, "Vzz_axis": "towards a neighbouring Ge", "isotope": "121Sb", "quadrupole_coupling_size_MHz": 523, "highest_NQR_line_MHz": 156}, "Sb3": {"Vzz_1e21_V_per_m2": 33.5, "asymmetry": 0.07, "Vzz_axis": "along c (towards a neighbouring Ge)", "isotope": "121Sb", "quadrupole_coupling_size_MHz": 440, "highest_NQR_line_MHz": 132}, "Sb4": {"Vzz_1e21_V_per_m2": 38.6, "asymmetry": 0.07, "Vzz_axis": "towards a neighbouring Ge", "isotope": "121Sb", "quadrupole_coupling_size_MHz": 507, "highest_NQR_line_MHz": 152}}}, "ground_state": {"method": "r²SCAN+rVV10", "program": "dft", "energy_above_hull_meV_per_atom": 10, "magnetic_order": "none"}, "notes_on_the_results": {"notes": ["By Löwdin's projections, Sb1's p orbital along the axis of Vzz holds 1.06 electrons, and the two across it 1.53 each on average; Sb2's p orbital along the axis of Vzz holds 1.04 electrons, and the two across it 1.57 each on average; Sb4's p orbital along the axis of Vzz holds 1.05 electrons, and the two across it 1.53 each on average. These counts move charge from anions to cations, so they compare only between sites with like neighbours, and to about 0.03 electron. In our tests such counts followed large changes of a gradient, but not always those of about 10%.", "Where the asymmetry is near 1, Vzz's sign and axis say little.", "The remaining notes are on the crystal's structure and ground state.", "In r²SCAN+rVV10, a gap as narrow as this crystal's is often half the real one, or less."]}, "run_times": {"this_property": ["r²SCAN+rVV10 single point with electric field gradients (22 atoms, 48 k-points): 53 s on 16 vCPUs (Intel Xeon).", "r²SCAN+rVV10 single point (22 atoms, 48 k-points): 28 s on 16 vCPUs (AMD EPYC).", "Together these used 22 vCPU-minutes."]}}